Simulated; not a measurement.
{"formula": "C12H16Br2N2Na2O7S2", "space_group": "C2", "property": "Seebeck coefficient against doping and temperature", "of": {"carriers": "electrons"}, "method": {"name": "Boltzmann equation at a constant relaxation time, on r²SCAN's bands with spin–orbit coupling and without rVV10", "program": "The DFT code and BoltzTraP2 26.3.1", "known_error": "In our only tests with gaps over 1 eV in r²SCAN, on three oxides and TiCoSb, whose gaps reach 2.2 eV, it fell short of all 14 measured coefficients, typically by a third. Our checks add no k-points between the lines that a note describes, so a value can occasionally be off by several times what they show, above all where many bands cross near an edge, as in a supercell."}, "notes": ["Each mass is that of one parabolic band with as many electrons and the same conductivity or Seebeck coefficient.", "The values without an axis are for grains of all orientations side by side. In so low a symmetry the axes are the conductivity's principal ones, which are found anew at each doping and temperature.", "While one sign of carrier conducts, the coefficient depends on how the relaxation time changes with energy, and not on its length. The second set of values has scattering in proportion to the density of states, which in doped crystals missed measurements by more, nearly always falling short, and sometimes had the wrong sign.", "The highest power factor is sought among the dopings of 10¹⁷ to 10²¹ per cm³ that give the coefficient the carriers' own sign, and leave the Fermi level within 0.5 eV of the gap.", "Doping only moves the Fermi level in the static crystal's bands, which is crude at 10²¹ per cm³. Phonon drag and polarons are left out, and whether the crystal can be so doped or so heated isn't calculated.", "The remaining notes are on the crystal's structure and ground state.", "The gap in r²SCAN+rVV10 is typically 20 to 30% too narrow, by our tests."], "caution": "Some of these results are doubtful; see the notes after them.", "structure": {"cell": {"a": 10.14, "b": 6.647, "c": 14.573, "beta": 106.31}, "sites": [["Na", "4c", 0.1326, 0.0007, 0.9574], ["C", "4c", 0.0638, 0.1669, 0.3117], ["C", "4c", 0.0651, 0.073, 0.3969], ["C", "4c", 0.1849, 0.1796, 0.2848], ["C", "4c", 0.1932, 0.5042, 0.5734], ["C", "4c", 0.1926, 0.6, 0.6583], ["C", "4c", 0.1867, -0.0088, 0.4545], ["O", "2a", 0, 0.7383, 0], ["O", "4c", 0.0951, 0.1418, 0.1002], ["O", "4c", 0.1907, 0.334, 0.9203], ["O", "4c", 0.1851, 0.8179, 0.8322], ["N", "4c", 0.0789, 0.4768, 0.1583], ["H", "4c", 0.0337, 0.6457, 0.054], ["H", "4c", 0.0311, 0.227, 0.7344], ["H", "4c", -0.0299, 0.0618, 0.4167], ["H", "4c", 0.0998, 0.4382, 0.5284], ["H", "4c", 0.0994, 0.6127, 0.6806], ["H", "4c", 0.103, 0.4017, 0.8897], ["H", "4c", 0.1889, 0.9157, 0.5208], ["H", "4c", 0.2431, 0.3435, 0.8743], ["S", "4c", 0.1746, 0.2839, 0.1709], ["Br", "4c", 0.1598, 0.6704, 0.2537]], "relaxed_in": "r²SCAN+rVV10", "starting_structure": "a measured one from the Crystallography Open Database"}, "values": {"net_doping_per_cm3": [1e+18, 1e+19, 1e+20, 1e+21], "seebeck_coefficient_microvolt_per_K": {"300 K": [-757, -559, -360, -160], "600 K": [-785, -587, -388, -183], "900 K": [-796, -597, -398, -194]}, "seebeck_coefficient_with_scattering_by_density_of_states_microvolt_per_K": {"300 K": [-760, -561, -363, -166], "600 K": [-792, -593, -394, -190], "900 K": [-802, -604, -405, -201]}, "seebeck_coefficient_by_axis_microvolt_per_K": {"best conducting": {"300 K": [-727, -528, -329, -185], "600 K": [-801, -602, -403, -196], "900 K": [-804, -606, -407, -201]}, "second": {"300 K": [-788, -590, -390, -127], "600 K": [-763, -565, -366, -163], "900 K": [-780, -581, -382, -178]}, "third": {"300 K": [-765, -566, -368, -165], "600 K": [-787, -588, -389, -184], "900 K": [-803, -604, -405, -202]}}, "conductivity_over_relaxation_time_1e18_per_ohm_m_s": {"300 K": [0.0034, 0.034, 0.34, 3.3], "600 K": [0.0028, 0.028, 0.28, 2.7], "900 K": [0.0022, 0.022, 0.22, 2.1]}, "conductivity_over_relaxation_time_by_axis_1e18_per_ohm_m_s": {"best conducting": {"300 K": [0.0048, 0.048, 0.47, 4.9], "600 K": [0.0044, 0.044, 0.44, 4.4], "900 K": [0.0037, 0.037, 0.37, 3.6]}, "second": {"300 K": [0.0045, 0.045, 0.45, 4.0], "600 K": [0.0031, 0.031, 0.31, 2.8], "900 K": [0.0023, 0.023, 0.23, 2.0]}, "third": {"300 K": [0.001, 0.01, 0.1, 1.0], "600 K": [0.00087, 0.0087, 0.087, 0.82], "900 K": [0.00071, 0.007, 0.07, 0.66]}}, "fermi_level_above_the_conduction_band_bottom_eV": {"300 K": [-0.18, -0.12, -0.06, 0.02], "600 K": [-0.39, -0.27, -0.15, -0.02], "900 K": [-0.62, -0.44, -0.26, -0.07]}, "conductivity_mass_in_electron_masses": {"300 K": [8.2, 8.2, 8.2, 8.5], "600 K": [10, 10, 10, 11], "900 K": [13, 13, 13, 14]}, "seebeck_mass_in_electron_masses": {"300 K": [7.7, 7.7, 7.6, 6.7], "600 K": [4.8, 4.8, 4.7, 4.1], "900 K": [3.5, 3.5, 3.4, 3.0]}, "highest_power_factor_over_relaxation_time_1e10_W_per_m_K2_s": {"300 K": 8.6, "600 K": 9.0, "900 K": 7.8}, "doping_at_that_power_factor_per_cm3": {"300 K": 8e+20, "600 K": 9e+20, "900 K": 9e+20}, "seebeck_coefficient_at_that_power_factor_microvolt_per_K": {"300 K": -184, "600 K": -198, "900 K": -201}, "gap_of_these_bands_eV": 3.51}, "ground_state": {"method": "r²SCAN+rVV10", "program": "dft", "energy_above_hull_meV_per_atom": 292, "magnetic_order": "none"}, "notes_on_the_results": {"notes": ["The electrons are so heavy that they may hop rather than move in bands, which the calculation assumes.", "The bands have a gap of 3.51 eV, against a gap of 3.53 eV without spin–orbit coupling.", "The sums count the calculated bands' states within 1.2 eV of the band edges, with BoltzTraP2's limit on the Fermi function's argument (fd._FD_XMAX) set to 60. For the second set, our script finds the mean squared velocity at each energy in bins of 0.005 meV, on up to eight randomly shifted k-meshes.", "BoltzTraP2 interpolated the bands from 543 k-points that symmetry leaves distinct, and misses further points near the edges by about 1 meV. The crystal's lattice planes lie up to 14.0 Å apart, so each k-point near a band edge was put on a line of 16 across the zone, at right angles to those planes. As a check, the sums were repeated with lines of half as many, and with a Fourier series that is smoother from one line to the next, each time with other random shifts. That changes the given tables of Seebeck coefficients and conductivities by 3% or less, with a coefficient's size taken as at least 86 μV/K and at most 500.", "The remaining notes are on the crystal's structure and ground state.", "Its volume ends 8% smaller than in the measured structure from which it began. The calculation leaves out thermal and zero-point expansion."]}, "run_times": {"this_property": ["r²SCAN single point (43 atoms, 24 k-points): 23 s on 4 vCPUs (AMD EPYC).", "r²SCAN single point (43 atoms, 100 k-points): 25 s on 16 vCPUs (AMD EPYC).", "r²SCAN single point with band energies, 2 runs (43 atoms, 24 k-points): 24 s (bands at 36 k-points) and 25 s (bands at 44 k-points) on 16 vCPUs (AMD EPYC).", "r²SCAN+SOC single point with band energies, 2 runs (43 atoms, 24 k-points): 2.1 min (bands at 31 k-points) and 2.4 min (bands at 48 k-points) on 16 vCPUs (Intel Xeon).", "r²SCAN+SOC single point with band energies, 3 runs (43 atoms, 24 k-points, bands at 170 k-points): 2.4 to 5.6 min each on 16 vCPUs (Intel Xeon), summing to 11 min.", "BoltzTraP2, band interpolation and Boltzmann transport, 3 runs (43 atoms, 24 bands): from 27 s (275 irreducible k-points) to 52 s (543 irreducible k-points) on 4 vCPUs (AMD EPYC), summing to 2.2 min.", "Together these used 4.7 vCPU-hours."]}}